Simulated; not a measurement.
{"property": "core-level binding energies and their shifts (XPS)", "surface": "bare α-Al₂O₃(0001)", "species": "O3 (ozone), adsorbed whole. 1 of its O is bonded to 1 Al of the surface.", "structure_from": "r²SCAN+rVV10 in our DFT code relaxed it, after a search with a learned potential. It's the lowest structure found in which the adsorbate stays whole, and its reactions, which may lead lower, weren't searched for. In that functional it lies at -1.19 eV from the clean slab and the free adsorbate.", "series": ["Core levels after adsorption of oxidants on bare α-Al₂O₃(0001), changing the oxidant", "Core levels after adsorption of O3 on bare oxides, changing the oxide", "Core levels after adsorption of O3 on bare Al₂O₃, changing its form and face", "Core levels after adsorption of O3 on α-Al₂O₃(0001), changing how the surface is ended"], "slab": "The slab was cut from the bulk crystal, with 4 Al–O₃–Al layers, of which the lowest is held. Its back is bare and relaxed. Here its cell has 56 Al and 87 O in all, on 1.37 nm², which makes 0.73 of the added species per nm².", "definition": "A binding energy is the energy that takes one electron out of that atom's core shell, with the other electrons relaxed and the nuclei held, as in the main line of an X-ray photoelectron spectrum (XPS). It counts from the clean face's vacuum level, with the substrate's own lines held where they are on the clean face, as spectra are aligned in practice. A measured spectrum counts from the sample's Fermi level, and so lies several eV lower, so it's the distances between the lines here, the substrate's included, that compare with one. A shift is this line less the other, so that a positive one is a higher binding energy. Its initial-state part is the change in the depth of the shell's Kohn–Sham level without a hole, and its final-state part is the rest, which is negative where the hole is better screened. Satellites, multiplets and vibrations are left out.", "method": "Plane-wave PAW DFT in VASP 6.6.1, in r²SCAN, HSE06 and PBEsol, all on that one structure, with a cutoff of 450 eV, real-space projectors, Gaussian smearing of 0.05 eV, the Γ point, and the Coulomb kernel cut off across the vacuum. The PAW files are Al_GW and O. Each energy is the difference of two self-consistent total energies, with and without the hole (ΔSCF). The hole is spherical and has no spin, and the rest of the core is frozen. The runs have no spin. The electron leaves the slab. Our own classical correction turns the thin slab, with a hole in every cell, into a thick solid with one hole. It treats the hole as a charge in a layered dielectric (after Komsa and Pasquarello, Phys. Rev. Lett. 110, 095505, 2013), whose permittivity is the slab's own answer to a field in r²SCAN. With a hole the bands' fillings are held, with few or no empty bands, so VASP's warnings of too few bands and of their order are expected. The energy is minimised until a step gains under 3 meV, or for at most 16 steps (twice, if those still gain over 30), in PBEsol from the ground state's orbitals, and then in each other functional from the last one's. That aims at the state which grows out of the ground state, though where the hole pulls an empty level down, electrons can drift into it. Charges are Bader's, from critic2, and count the hole's own. They're only a rough guide to a shift, since a hole makes its atom's basin swell, and the border between two atoms of one element moves easily. So a species' gain of Bader electrons overstates what the hole draws from the slab, most of all where its atom is bonded to the surface. A bond here is a distance within about 0.4 Å of the sum of two covalent radii.", "scale": "The calculation gives only differences, so each functional is made to match one measured line of each element, which no shift depends on: O 1s at 539.9 eV in H2O gas (as given by Ozaki et al., 2016); Al 2p3/2 at 72.7 eV from the Fermi level in aluminium (as given by Preobrajenski et al., 2021), with HSE06 made to match r²SCAN on AlCl3 gas instead. ", "known_errors": "Our lab check was on OH, water and small molecules on oxides, half of them on TiO₂. r²SCAN missed 14 measured shifts between two lines of one element in one sample by 0.30 eV on average, or 11% of their mean size (HSE06 by 0.31 eV and PBEsol by 0.29 eV), and by 1.1 at most, and had the right sign in 14 of the 14 of 0.2 eV or more. It missed 4 distances between lines of unlike elements by 0.34 eV on average, or 0.16% (HSE06 by 0.26 eV and PBEsol by 0.53 eV), and by 0.5 at most. That met our own marks. The scale of Al is set in a metallic crystal, and carries over to other materials less well. On such scales r²SCAN's binding energies of gases were off from measurements by -0.1 to +0.1 eV for Sn, -1.2 to -0.3 eV for Ti, -1.1 to -0.3 eV for Cr, +0.3 to +0.4 eV for Fe and +0.2 to +0.9 eV for Co (at most 0.3%), and no other element was tested. A distance between such a line and another element's has that error too, and shifts between like compounds should be surer. On the molecules by which we chose the PAW files, r²SCAN's shifts differed on average from those of all-electron PySCF, whose whole core relaxes, by 0.03 eV for O (2%; 8 molecules; 0.05 eV in the final-state part alone) and 0.15 eV for Al (6%; 6 molecules; 0.09 eV in the final-state part alone). In tests on a few insulators and semiconductors, a line moved by 0.03 eV on average and 0.16 at most with the holes twice as far apart, at the same coverage (21 holes, in PBEsol); by 0.03 eV on average and 0.10 at most with a thicker slab (9 holes, in PBEsol); by 0.01 eV on average and 0.08 at most with a finer k-mesh (15 holes, in PBEsol); by 0.03 eV on average and 0.13 at most with a cutoff of 600 eV and exact projectors (9 holes, in r²SCAN). Between our thin slabs of one compound, the distance of the substrate's own lines from each other varies by up to about 0.4 eV (0.7 in SrTiO₃). No shift of a surface species from a free molecule was checked against measurements, and such a one also has the error of the face's vacuum level. The lines are for this coverage, and include the field of the species in the other cells. In three PBEsol tests outside metals, a quarter of the coverage moved a line by 0.14 to 0.37 eV, or 14 to 27% of the species' change to the vacuum level. A line also depends on its structure: bonds 0.02 Å shorter moved one molecule's Hf 4f by 0.22 eV.", "substrate": {"about": "Its own lines are of a hole on one atom near the clean slab's middle, which is only 3 Å under its outermost atoms, moved by their initial-state shifts to the mean of that element's atoms there.", "binding_energy_eV": {"Al 2p3/2": {"r²SCAN": 78.69, "HSE06": 78.57, "PBEsol": 78.47}, "O 1s": {"r²SCAN": 535.34, "HSE06": 535.24, "PBEsol": 535.46}}, "electronic_permittivity_in_the_slab's_middle_in_r²SCAN": 3.6, "change_of_the_vacuum_level_from_the_clean_face's_in_r²SCAN_eV": -0.03}, "lines": [{"line": "O 1s", "atom": "O1", "which_is": "O in O3, bonded to O, and to Al of the surface", "atoms_like_it_with_itself": 1, "bond_lengths_ang": {"O": [1.36], "surface Al": [1.9]}, "height_over_the_clean_face's_outermost_heavy_atom_ang": 2.2, "binding_energy_eV": {"r²SCAN": null, "HSE06": null, "PBEsol": null}}, {"line": "O 1s", "atom": "O2", "which_is": "O in O3, bonded to O", "atoms_like_it_with_itself": 1, "bond_lengths_ang": {"O": [1.24]}, "height_over_the_clean_face's_outermost_heavy_atom_ang": 2.0, "binding_energy_eV": {"r²SCAN": null, "HSE06": null, "PBEsol": null}}, {"line": "O 1s", "atom": "O3", "which_is": "O in O3, bonded to 2 O", "atoms_like_it_with_itself": 1, "bond_lengths_ang": {"O": [1.24, 1.36]}, "height_over_the_clean_face's_outermost_heavy_atom_ang": 2.6, "binding_energy_eV": {"r²SCAN": null, "HSE06": null, "PBEsol": null}}, {"line": "Al 2p3/2", "atom": "Al4", "which_is": "surface Al bonded to 3 O, and to O of the species", "atoms_like_it_with_itself": 1, "bond_lengths_ang": {"O": [1.71, 1.71, 1.75], "species O": [1.9]}, "height_over_the_clean_face's_outermost_heavy_atom_ang": 0.3, "binding_energy_eV": {"r²SCAN": null, "HSE06": null, "PBEsol": null}}], "clean_face's_top_atoms'_binding_energies_in_r²SCAN_eV": ["Al bonded to 3 O, 0.0 Å deep: 79.04", "O bonded to 3 Al, 0.1 Å deep: 535.48", "Al bonded to 6 O, 1.0 Å deep: 78.19", "Al bonded to 6 O, 1.3 Å deep: 78.65"], "structure": {"about": "In Å, with z along the outward normal. The atoms with lines are numbered, and the rest of the species and the slab's nearest atoms follow.", "cell_ang": [[12.576, 0.0, 0.0], [-6.288, 10.891, 0.0], [0.0, 0.0, 20.0]], "atoms": ["O1 0.00 0.00 0.00", "O2 2.17 0.13 -0.21", "O3 1.23 -0.45 0.37", "Al4 -0.08 0.45 -1.85", "O -0.31 2.07 -2.34", "O -1.32 -0.60 -2.37", "O 1.48 -0.13 -2.40", "O 4.16 0.54 -2.34", "Al -1.82 2.50 -3.20", "Al -0.93 -2.14 -3.20", "O -2.95 1.40 -2.33", "O -1.56 1.07 -4.50", "Al 2.66 0.97 -3.23", "O 0.59 -2.56 -2.33", "O 0.19 -1.20 -4.50", "O 1.27 1.43 -4.49", "O 2.26 2.48 -2.33", "Al -2.72 -0.08 -3.49", "Al 0.85 3.01 -3.46", "Al 1.75 -1.65 -3.52", "O 3.14 -2.17 -2.34", "Al 4.46 -1.12 -2.21", "Al -0.05 0.44 -5.35"]}, "run_times": ["the ground state of a slab in VASP, in PBEsol and then r²SCAN and then HSE06, with its answer to a field (143 atoms): 1,716 s on 16 vCPUs (AMD EPYC).", "a core hole of a slab in VASP, in PBEsol and then r²SCAN and then HSE06, 4 runs (143 atoms): 1,195 to 1,789 s each on 16 vCPUs (AMD EPYC, Intel Xeon)."]}